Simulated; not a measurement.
{"formula": "Ba2Ir2Zn3Ga", "space_group": "Cm", "property": "optical response and colour of a metal", "method": {"name": "r²SCAN", "program": "our DFT code", "known_error": "In our tests on 21 metals, its reflectance near 633 nm missed the measured one by 4 percentage points in the median, but by 19 to 28 in copper, TiN and AuAl₂, and in an earlier test by 38 in VN."}, "notes": ["The spectrum is that of independent particles, without local fields or spin–orbit coupling. The free electrons' damping isn't calculated, but taken as 0.1 eV. The transitions between bands are smeared by 0.1 eV, and their lifetimes, which would smooth peaks and dips, are left out.", "A reflectance is a flat surface's at normal incidence, and the colour is that of its mirror reflection in daylight. They and ε are means over polarisations. The film is free-standing and has that mean ε, and the sunlight is AM1.5G. The sphere is far smaller than the wavelength, and a value for a range is a mean over photon energy.", "The lowest plasmon is taken as the first energy at which ε₁ rises through zero with an ε₂ under 2, or under 5 if that zero is sharp. The strongest peak of energy loss can lie far higher. Over 8 eV ε₁ often grazes zero, so the plasmon can be many eV wide, and another zero could have counted. Its energy hasn't been tested against measurement."], "structure": {"cell": {"a": 11.728, "b": 4.219, "c": 7.432, "beta": 90.18}, "sites": [["Ba", "2a", 0, 0, 0], ["Ba", "2a", 0.1002, 0, 0.5045], ["Ir", "2a", 0.2636, 0, 0.9961], ["Ir", "2a", 0.833, 0, 0.5079], ["Zn", "2a", 0.3592, 0, 0.3149], ["Zn", "2a", 0.3679, 0, 0.6889], ["Zn", "2a", 0.7434, 0, 0.1929], ["Ga", "2a", 0.7323, 0, 0.8137]], "relaxed_in": "r²SCAN", "starting_structure": "a calculated one from the Open Quantum Materials Database"}, "values": {"unscreened_plasma_energy_of_free_electrons_eV": 3.6, "least_unscreened_plasma_energy_over_polarisations_eV": 2.49, "polarisation_of_plasmon_and_onset": "in the direction in which the crystal conducts best", "lowest_plasmon_eV": 11.16, "interband_onset_eV": null, "reflectance_percent": {"450 nm": 50, "550 nm": 55, "633 nm": 55, "650 nm": 55}, "permittivity_at_633_nm": {"ε1": -6.2, "ε2": 16}, "interband_ε2": {"0.5 eV": 52, "0.75 eV": 32, "1 eV": 27, "1.25 eV": 23, "1.5 eV": 23, "2 eV": 15, "3 eV": 9.3, "5 eV": 4.1}, "plasmonic_quality_−ε1/ε2_at_633_nm": 0.39, "colour_CIELAB": {"L*": 79, "a*": 0, "b*": 4, "C*": 4}, "sunlight_absorbed_by_an_opaque_piece_percent": 43, "daylight_through_a_10_nm_film_percent": 33, "width_of_hyperbolic_range_eV": 0.0, "absorption_of_a_small_sphere_in_water_um2_per_um3": {"400 to 700 nm": 19, "700 to 1350 nm": 6.5}, "mean_interband_ε2_from_800_to_2500_nm": 29}, "ground_state": {"method": "r²SCAN", "program": "our DFT code", "energy_above_hull_meV_per_atom": 62, "magnetic_order": "none"}, "repeats": [{"of": "a metal's optical spectrum", "report": ["Where the record gives no value, any figure that this repeat has for it isn't a value either.", "Optical spectrum by independent particles, in VASP with r²SCAN, on the structure that r²SCAN relaxed in our DFT code, without local fields or spin–orbit coupling. It takes from our DFT code what the highest bands add to ε₁. The free electrons' damping isn't calculated, but taken as 0.1 eV. VASP smears the transitions by 0.25 eV, against 0.1 in our DFT code, so more of the lowest ones' absorption can show at 0.5 eV.", "The free electrons' plasma energy is 3.45 eV (4.1 along b, 3.7 nearly perpendicular to the ab plane and 2.4 at 7° from a). The plasmon is given for light polarised in the direction in which the crystal conducts best. That polarisation's ε₁ first rises through zero at 6.08 eV, but with an ε₂ of 2.6 that is too damped to count as a plasmon. With such a loss a zero counts only if its width is under a fifth of its energy, and this one's width is 2.14 eV. The lowest zero that is sharp, or has little loss, is the plasmon at 11.12 eV.", "The transitions between bands give a mean ε₂ of 67 at 0.5 eV, 28 at 1 eV, 15 at 2 eV, 9.4 at 3 eV and 4.2 at 5 eV. For light polarised in the direction in which the crystal conducts best, their ε₂ is already over 1 at 0.3 eV, the lowest energy that is looked at, so no onset is given. A clear window, in which it stays under 1 just above the plasmon, is looked for only where the plasmon lies under 5 eV.", "At 633 nm (1.96 eV) the mean ε is −5.6 + 16i, so that −ε₁/ε₂ is 0.35, and a flat surface reflects 55%, as a mean over polarisations. By axis, ε is −14 + 21i along b, −6.3 + 16i at 3° from c and 3.8 + 9.6i nearly perpendicular to the bc plane. With the polarisation, the reflectance runs from 36 to 70%, a contrast of 33 points by the unrounded values.", "It reflects 50% at 450 nm, 54% at 550 nm and 55% at 650 nm. In daylight that is a lightness L* of 78, with a* = 0 (red is positive and green negative) and b* = 4 (yellow is positive and blue negative), for a chroma of 4.", "An opaque piece absorbs 43% of sunlight (AM1.5G), and a free film 10 nm thick, with its ε averaged over directions, would pass 32% of daylight.", "A sphere of it in water, far smaller than the wavelength, has a cross-section for absorption, in μm² for each μm³, of 19 from 400 to 700 nm and 6.4 from 700 to 1350 nm, as means over photon energy. It has no strong, clear peak between 0.5 and 5 eV, but rises to 89 by 5 eV. The sphere's plasmon needs ε₁ near −3.5 and a small ε₂.", "From 800 to 2500 nm the transitions between bands give a mean ε₂ of 32. Within that range their ε₂ is 67 at 0.5 eV, 36 at 0.75 eV, 28 at 1 eV, 24 at 1.25 eV and 23 at 1.5 eV.", "From 1.03 eV to 3.48 eV, ε₁ is negative for one polarisation and positive for another, and that is the widest of several such stretches. But to count as hyperbolic it has to be larger in size than ε₂ in both, and no such range is 0.05 eV wide. Within that stretch it comes nearest at 2.72 eV, where ε is −7.0 + 11i along b and 4.3 + 9.4i along a.", "These values are from the mean of the spectra on several k-meshes, whose plasma energies are 3.4, 3.4 and 3.5 eV."]}], "notes_on_the_results": {"notes": ["The free electrons' plasma energy is 3.60 eV (4.2 along b, 3.9 nearly perpendicular to the ab plane and 2.5 at 4° from a). The plasmon is given for light polarised in the direction in which the crystal conducts best. That polarisation's ε₁ first rises through zero at 1.19 eV, but with an ε₂ of 30 that is too damped to count as a plasmon. The lowest zero that is sharp, or has little loss, is the plasmon at 11.16 eV.", "For light polarised in the direction in which the crystal conducts best, the ε₂ of the transitions between bands is already over 1 at 0.3 eV, the lowest energy that is looked at, so no onset is given. A clear window, in which it stays under 1 just above the plasmon, is looked for only where the plasmon lies under 5 eV.", "At 633 nm, by axis, ε is −16 + 21i along b, −5.8 + 17i at 5° from c and 3.8 + 8.9i nearly perpendicular to the bc plane. Depending on the polarisation, the reflectance runs from 35 to 72%, a contrast of 37 points.", "The absorption of a small sphere of it in water has no strong, clear peak between 0.5 and 5 eV, but rises to 91 μm² per μm³ by 5 eV. The sphere's plasmon needs ε₁ near −3.5 and a small ε₂.", "From 1.04 eV to 3.38 eV, ε₁ is negative for one polarisation and positive for another, and that is the widest of several such stretches. But to count as hyperbolic it has to be larger in size than ε₂ in both, and no such range is 0.05 eV wide. Within that stretch it comes nearest at 2.12 eV, where ε is −14 + 15i along b and 4.8 + 9.3i nearly perpendicular to the bc plane."]}, "run_times": {"this_property": ["Our DFT code, r²SCAN single point with independent-particle optics (8 atoms, 320 k-points, 80-point k-mesh for the optics, 125 bands, k·p interpolation between the k-points): 4.3 min on 4 vCPUs (Intel Xeon)."]}}